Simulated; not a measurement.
{"material": "amorphous Si₀.₉Y₀.₁O₁.₉₅ on 4H-SiC", "family": "amorphous insulators on GaN and silicon carbide", "design": {"channel": "4H-SiC", "host": "Si", "guest": "Y", "share": 0.1, "nitrogen": 0}, "what": "one periodic stack of amorphous Si₀.₉Y₀.₁O₁.₉₅ and 4H-SiC(0001), with two interfaces", "formula": "Y4C120H24O82Si152", "method": "Quenched from the melt with the learned potential PET-MAD, and partly relaxed in r²SCAN with the channel's inner planes held. The barriers use this stack's line-up, HSE06 edges for the channel, and dielectric-dependent PBE0 edges for the vibrating glass. The channel is two mirrored halves, whose backs are capped with hydrogen and face each other across a gap.", "check_against_measurements": {"summary": "Barriers for holes were compared with 18 photoemission values from three groups, mostly of simple oxides on GaN. A change of insulator within one group's values was 0.63 eV off, against 1.03 eV for predicting no change, but among the metal oxides alone it was hardly better than predicting no change. Barriers for electrons failed the same check (1.6 eV off, no better than no change), and oxynitrides, the interface's own dipole and the other properties are unchecked.", "properties": {"barrier for holes": {"bar": "missed, with an error in a change of 0.63 eV, where 0.5 was allowed and predicting no change gives 1.03", "least_change_taken_as_resolved": "0.65 eV"}}, "failed": {"barrier for electrons": "an error in a change of 1.63 eV, against a bar of 0.50 and 1.60 for predicting no change"}}, "known_limit": "Against 12 measured cases on GaN and SiC, ten of this method's conduction edges were within about 0.8 eV, as often high as low. MgO's was about 3 eV too low, and that of an oxide of Al and Ti 1.5 eV too high. So a change in the barrier for electrons between insulators was no better than predicting none.", "caveats": ["By our own rule, a cell is partly crystallised if its cations' strongest Bragg peak is over half a perfect crystal's. Glassy ones have 0.15 to 0.4 of it, and some lie between.", "The hybrid's gaps of these glasses can miss those of real films by about 2 eV either way. Silica's is 9.9 eV against a measured 8.9 (Afanas'ev and Stesmans, 2000), and MgO's barriers on GaN are 2.3 eV for holes and 0.1 for electrons, against a measured 1.2 and 2.8 (Supardan and colleagues, 2019)."], "against_photoemission": "This very pair wasn't compared. In the check's SiO₂ on 4H-SiC, the insulator's conduction edge over the channel's valence edge is 0.13 eV above one group's measured value, and the barrier for holes is 0.88 eV above one group's measured value. This design may miss by another amount.", "quench_ps": 13.8, "partly_crystallised": false, "strongest_bragg_peak_of_the_cations": 0.26, "barriers_ev": {"electrons": 3.132, "holes": 2.58}, "r2scan_gap_at_one_k_point_ev": 2.758, "largest_force_left_ev_angstrom": 0.136, "structure_from_learned_potential": {"lattice_angstrom": [[9.228, 5.328, 0.0], [-9.228, 5.328, 0.0], [0.0, 0.0, 46.577]], "sites_fractional": [["Si", 0.0019, 0.4991, 0.5907], ["Si", 0.1638, 0.8401, 0.5903], ["Si", 0.9977, 0.0098, 0.5868], ["Si", 0.1663, 0.3342, 0.5853], ["Si", 0.3381, 0.6614, 0.5919], ["Si", 0.3309, 0.1666, 0.588], ["Si", 0.4958, 0.4956, 0.5869], ["Si", 0.6672, 0.8377, 0.5855], ["Si", 0.4987, 0.999, 0.5904], ["Si", 0.6671, 0.3375, 0.5904], ["Si", 0.828, 0.6727, 0.5901], ["Si", 0.8311, 0.1686, 0.5853], ["C", 0.1699, 0.6701, 0.5789], ["C", 0.333, 0.0001, 0.5757], ["C", 0.1678, 0.1683, 0.5732], ["C", 0.3326, 0.5007, 0.5741], ["C", 0.4961, 0.8323, 0.5759], ["C", 0.4999, 0.3317, 0.5751], ["C", 0.6628, 0.6658, 0.5743], ["C", 0.8317, 0.003, 0.5723], ["C", 0.6626, 0.1682, 0.5759], ["C", 0.8353, 0.5054, 0.5774], ["C", 0.9965, 0.8373, 0.5761], ["C", 0.9993, 0.3365, 0.5733], ["Si", 0.1678, 0.6674, 0.5359], ["Si", 0.3334, 0.9997, 0.5348], ["Si", 0.167, 0.1666, 0.5334], ["Si", 0.3333, 0.5009, 0.5339], ["Si", 0.4981, 0.8328, 0.5348], ["Si", 0.5001, 0.3327, 0.5344], ["Si", 0.6662, 0.6662, 0.534], ["Si", 0.8334, 0.0005, 0.533], ["Si", 0.6651, 0.1669, 0.5347], ["Si", 0.8339, 0.5011, 0.5354], ["Si", 0.9992, 0.8337, 0.5348], ["Si", 0.9999, 0.3345, 0.5336], ["C", 0.1667, 0.5, 0.5209], ["C", 0.3333, 0.8333, 0.5209], ["C", 0.1667, 1.0, 0.5209], ["C", 0.3333, 0.3333, 0.5209], ["C", 0.5, 0.6667, 0.5209], ["C", 0.5, 0.1667, 0.5209], ["C", 0.6667, 0.5, 0.5209], ["C", 0.8333, 0.8333, 0.5209], ["C", 0.6667, 1.0, 0.5209], ["C", 0.8333, 0.3333, 0.5209], ["C", 0.0, 0.6667, 0.5209], ["C", 0.0, 0.1667, 0.5209], ["Si", 0.1667, 0.5, 0.4802], ["Si", 0.3333, 0.8333, 0.4802], ["Si", 0.1667, 1.0, 0.4802], ["Si", 0.3333, 0.3333, 0.4802], ["Si", 0.5, 0.6667, 0.4802], ["Si", 0.5, 0.1667, 0.4802], ["Si", 0.6667, 0.5, 0.4802], ["Si", 0.8333, 0.8333, 0.4802], ["Si", 0.6667, 1.0, 0.4802], ["Si", 0.8333, 0.3333, 0.4802], ["Si", 0.0, 0.6667, 0.4802], ["Si", 0.0, 0.1667, 0.4802], ["C", 0.1667, 0.6667, 0.4667], ["C", 0.3333, 0.0, 0.4667], ["C", 0.1667, 0.1667, 0.4667], ["C", 0.3333, 0.5, 0.4667], ["C", 0.5, 0.8333, 0.4667], ["C", 0.5, 0.3333, 0.4667], ["C", 0.6667, 0.6667, 0.4667], ["C", 0.8333, 0.0, 0.4667], ["C", 0.6667, 0.1667, 0.4667], ["C", 0.8333, 0.5, 0.4667], ["C", 0.0, 0.8333, 0.4667], ["C", 0.0, 0.3333, 0.4667], ["Si", 0.1667, 0.6667, 0.4262], ["Si", 0.3333, 0.0, 0.4262], ["Si", 0.1667, 0.1667, 0.4262], ["Si", 0.3333, 0.5, 0.4262], ["Si", 0.5, 0.8333, 0.4262], ["Si", 0.5, 0.3333, 0.4262], ["Si", 0.6667, 0.6667, 0.4262], ["Si", 0.8333, 0.0, 0.4262], ["Si", 0.6667, 0.1667, 0.4262], ["Si", 0.8333, 0.5, 0.4262], ["Si", 0.0, 0.8333, 0.4262], ["Si", 0.0, 0.3333, 0.4262], ["C", 1.0, 0.5, 0.4128], ["C", 0.1667, 0.8333, 0.4128], ["C", 0.0, 0.0, 0.4128], ["C", 0.1667, 0.3333, 0.4128], ["C", 0.3333, 0.6667, 0.4128], ["C", 0.3333, 0.1667, 0.4128], ["C", 0.5, 0.5, 0.4128], ["C", 0.6667, 0.8333, 0.4128], ["C", 0.5, 1.0, 0.4128], ["C", 0.6667, 0.3333, 0.4128], ["C", 0.8333, 0.6667, 0.4128], ["C", 0.8333, 0.1667, 0.4128], ["Si", 1.0, 0.5, 0.3721], ["Si", 0.1667, 0.8333, 0.3721], ["Si", 0.0, 0.0, 0.3721], ["Si", 0.1667, 0.3333, 0.3721], ["Si", 0.3333, 0.6667, 0.3721], ["Si", 0.3333, 0.1667, 0.3721], ["Si", 0.5, 0.5, 0.3721], ["Si", 0.6667, 0.8333, 0.3721], ["Si", 0.5, 1.0, 0.3721], ["Si", 0.6667, 0.3333, 0.3721], ["Si", 0.8333, 0.6667, 0.3721], ["Si", 0.8333, 0.1667, 0.3721], ["C", 0.1667, 0.6667, 0.3586], ["C", 0.3333, 0.0, 0.3586], ["C", 0.1667, 0.1667, 0.3586], ["C", 0.3333, 0.5, 0.3586], ["C", 0.5, 0.8333, 0.3586], ["C", 0.5, 0.3333, 0.3586], ["C", 0.6667, 0.6667, 0.3586], ["C", 0.8333, 0.0, 0.3586], ["C", 0.6667, 0.1667, 0.3586], ["C", 0.8333, 0.5, 0.3586], ["C", 0.0, 0.8333, 0.3586], ["C", 0.0, 0.3333, 0.3586], ["H", 0.1667, 0.6667, 0.3356], ["H", 0.3333, 0.0, 0.3356], ["H", 0.1667, 0.1667, 0.3356], ["H", 0.3333, 0.5, 0.3356], ["H", 0.5, 0.8333, 0.3356], ["H", 0.5, 0.3333, 0.3356], ["H", 0.6667, 0.6667, 0.3356], ["H", 0.8333, 0.0, 0.3356], ["H", 0.6667, 0.1667, 0.3356], ["H", 0.8333, 0.5, 0.3356], ["H", 0.0, 0.8333, 0.3356], ["H", 0.0, 0.3333, 0.3356], ["Si", 0.9973, 0.5045, 0.9993], ["Si", 0.168, 0.8369, 0.0012], ["Si", 0.0041, 0.0029, 0.0], ["Si", 0.1702, 0.3378, 0.0005], ["Si", 0.3342, 0.6663, 0.0011], ["Si", 0.3335, 0.1689, 0.0009], ["Si", 0.4985, 0.5028, 0.0002], ["Si", 0.6677, 0.8395, 0.999], ["Si", 0.5005, 0.0028, 0.9998], ["Si", 0.6707, 0.3413, 0.9997], ["Si", 0.835, 0.6703, 0.0015], ["Si", 0.8335, 0.1693, 0.9995], ["C", 0.1667, 0.6683, 0.0127], ["C", 0.3363, 0.0029, 0.0139], ["C", 0.1674, 0.17, 0.014], ["C", 0.3343, 0.5017, 0.0153], ["C", 0.5008, 0.8366, 0.0132], ["C", 0.5015, 0.3365, 0.0126], ["C", 0.6664, 0.6714, 0.0124], ["C", 0.836, 0.0032, 0.0126], ["C", 0.6671, 0.1705, 0.0127], ["C", 0.834, 0.5034, 0.0149], ["C", 0.0011, 0.8364, 0.0143], ["C", 0.0001, 0.3367, 0.0118], ["Si", 0.1662, 0.6666, 0.0539], ["Si", 0.3343, 0.0005, 0.0544], ["Si", 0.1667, 0.1673, 0.0543], ["Si", 0.3336, 0.5, 0.0548], ["Si", 0.5002, 0.8339, 0.054], ["Si", 0.5003, 0.3339, 0.0538], ["Si", 0.6663, 0.6678, 0.0538], ["Si", 0.8339, 0.0004, 0.0538], ["Si", 0.6666, 0.1675, 0.0538], ["Si", 0.8335, 0.5003, 0.0546], ["Si", 0.0001, 0.8339, 0.0545], ["Si", 0.9997, 0.3339, 0.0536], ["C", 0.1667, 0.5, 0.0675], ["C", 0.3333, 0.8333, 0.0675], ["C", 0.1667, 1.0, 0.0675], ["C", 0.3333, 0.3333, 0.0675], ["C", 0.5, 0.6667, 0.0675], ["C", 0.5, 0.1667, 0.0675], ["C", 0.6667, 0.5, 0.0675], ["C", 0.8333, 0.8333, 0.0675], ["C", 0.6667, 1.0, 0.0675], ["C", 0.8333, 0.3333, 0.0675], ["C", 0.0, 0.6667, 0.0675], ["C", 0.0, 0.1667, 0.0675], ["Si", 0.1667, 0.5, 0.1081], ["Si", 0.3333, 0.8333, 0.1081], ["Si", 0.1667, 1.0, 0.1081], ["Si", 0.3333, 0.3333, 0.1081], ["Si", 0.5, 0.6667, 0.1081], ["Si", 0.5, 0.1667, 0.1081], ["Si", 0.6667, 0.5, 0.1081], ["Si", 0.8333, 0.8333, 0.1081], ["Si", 0.6667, 1.0, 0.1081], ["Si", 0.8333, 0.3333, 0.1081], ["Si", 0.0, 0.6667, 0.1081], ["Si", 0.0, 0.1667, 0.1081], ["C", 0.1667, 0.6667, 0.1217], ["C", 0.3333, 0.0, 0.1217], ["C", 0.1667, 0.1667, 0.1217], ["C", 0.3333, 0.5, 0.1217], ["C", 0.5, 0.8333, 0.1217], ["C", 0.5, 0.3333, 0.1217], ["C", 0.6667, 0.6667, 0.1217], ["C", 0.8333, 0.0, 0.1217], ["C", 0.6667, 0.1667, 0.1217], ["C", 0.8333, 0.5, 0.1217], ["C", 0.0, 0.8333, 0.1217], ["C", 0.0, 0.3333, 0.1217], ["Si", 0.1667, 0.6667, 0.1622], ["Si", 0.3333, 0.0, 0.1622], ["Si", 0.1667, 0.1667, 0.1622], ["Si", 0.3333, 0.5, 0.1622], ["Si", 0.5, 0.8333, 0.1622], ["Si", 0.5, 0.3333, 0.1622], ["Si", 0.6667, 0.6667, 0.1622], ["Si", 0.8333, 0.0, 0.1622], ["Si", 0.6667, 0.1667, 0.1622], ["Si", 0.8333, 0.5, 0.1622], ["Si", 0.0, 0.8333, 0.1622], ["Si", 0.0, 0.3333, 0.1622], ["C", 1.0, 0.5, 0.1756], ["C", 0.1667, 0.8333, 0.1756], ["C", 0.0, 0.0, 0.1756], ["C", 0.1667, 0.3333, 0.1756], ["C", 0.3333, 0.6667, 0.1756], ["C", 0.3333, 0.1667, 0.1756], ["C", 0.5, 0.5, 0.1756], ["C", 0.6667, 0.8333, 0.1756], ["C", 0.5, 1.0, 0.1756], ["C", 0.6667, 0.3333, 0.1756], ["C", 0.8333, 0.6667, 0.1756], ["C", 0.8333, 0.1667, 0.1756], ["Si", 1.0, 0.5, 0.2162], ["Si", 0.1667, 0.8333, 0.2162], ["Si", 0.0, 0.0, 0.2162], ["Si", 0.1667, 0.3333, 0.2162], ["Si", 0.3333, 0.6667, 0.2162], ["Si", 0.3333, 0.1667, 0.2162], ["Si", 0.5, 0.5, 0.2162], ["Si", 0.6667, 0.8333, 0.2162], ["Si", 0.5, 1.0, 0.2162], ["Si", 0.6667, 0.3333, 0.2162], ["Si", 0.8333, 0.6667, 0.2162], ["Si", 0.8333, 0.1667, 0.2162], ["C", 0.1667, 0.6667, 0.2298], ["C", 0.3333, 0.0, 0.2298], ["C", 0.1667, 0.1667, 0.2298], ["C", 0.3333, 0.5, 0.2298], ["C", 0.5, 0.8333, 0.2298], ["C", 0.5, 0.3333, 0.2298], ["C", 0.6667, 0.6667, 0.2298], ["C", 0.8333, 0.0, 0.2298], ["C", 0.6667, 0.1667, 0.2298], ["C", 0.8333, 0.5, 0.2298], ["C", 0.0, 0.8333, 0.2298], ["C", 0.0, 0.3333, 0.2298], ["H", 0.1667, 0.6667, 0.2527], ["H", 0.3333, 0.0, 0.2527], ["H", 0.1667, 0.1667, 0.2527], ["H", 0.3333, 0.5, 0.2527], ["H", 0.5, 0.8333, 0.2527], ["H", 0.5, 0.3333, 0.2527], ["H", 0.6667, 0.6667, 0.2527], ["H", 0.8333, 0.0, 0.2527], ["H", 0.6667, 0.1667, 0.2527], ["H", 0.8333, 0.5, 0.2527], ["H", 0.0, 0.8333, 0.2527], ["H", 0.0, 0.3333, 0.2527], ["Si", 0.5047, 0.3006, 0.8607], ["Si", 0.1488, 0.7012, 0.7483], ["O", 0.6681, 0.8676, 0.9636], ["Si", 0.2278, 0.0176, 0.6448], ["O", 0.3354, 0.0031, 0.6665], ["O", 0.3303, 0.5105, 0.9185], ["O", 0.2926, 0.7716, 0.7264], ["O", 0.4053, 0.1325, 0.8741], ["O", 0.1413, 0.5403, 0.6776], ["O", 0.5431, 0.6669, 0.7756], ["O", 0.8932, 0.1732, 0.7517], ["O", 0.3628, 0.13, 0.7592], ["O", 0.0245, 0.7776, 0.8152], ["O", 0.3171, 0.155, 0.6231], ["O", 0.349, 0.4929, 0.8125], ["O", 0.5869, 0.6741, 0.6605], ["Si", 0.3079, 0.994, 0.8523], ["O", 0.8393, 0.8919, 0.6644], ["O", 0.3708, 0.447, 0.6752], ["O", 0.4448, 0.7685, 0.819], ["Si", 0.9795, 0.9688, 0.6842], ["O", 0.8967, 0.6348, 0.8652], ["O", 0.14, 0.9066, 0.8635], ["Y", 0.3729, 0.9451, 0.9127], ["Si", 0.8337, 0.5188, 0.9515], ["O", 0.9059, 0.1713, 0.885], ["O", 0.331, 0.0254, 0.8197], ["O", 0.8321, 0.545, 0.918], ["O", 0.1926, 0.204, 0.8089], ["O", 0.3477, 0.6334, 0.8692], ["Si", 0.4928, 0.1956, 0.7368], ["O", 0.7708, 0.754, 0.7422], ["Si", 0.3357, 0.7376, 0.8455], ["O", 0.9956, 0.0479, 0.6212], ["O", 0.5138, 0.5519, 0.7215], ["Si", 0.7335, 0.7732, 0.6426], ["O", 0.7022, 0.6775, 0.887], ["O", 0.0732, 0.5319, 0.7411], ["O", 0.1552, 0.8698, 0.6249], ["O", 0.4374, 0.2728, 0.7117], ["O", 0.2068, 0.7429, 0.7814], ["Si", 0.463, 0.8905, 0.7167], ["O", 0.8543, 0.4231, 0.6703], ["O", 0.8354, 0.6586, 0.9666], ["O", 0.8109, 0.1514, 0.9641], ["O", 0.3151, 0.1479, 0.9661], ["Y", 0.8382, 0.327, 0.7681], ["O", 0.5177, 0.0026, 0.9632], ["Si", 0.9447, 0.8379, 0.737], ["O", 0.5534, 0.8147, 0.7298], ["Y", 0.1949, 0.0329, 0.787], ["O", 0.6922, 0.3702, 0.9646], ["O", 0.4783, 0.5026, 0.9651], ["O", 0.6699, 0.3496, 0.6252], ["O", 0.1736, 0.8597, 0.9665], ["Si", 0.7307, 0.2498, 0.837], ["O", 0.2064, 0.9959, 0.9198], ["O", 0.0374, 0.7678, 0.7497], ["Si", 0.2608, 0.3384, 0.8298], ["Si", 0.0052, 0.3321, 0.8689], ["Si", 0.2538, 0.5821, 0.899], ["O", 0.9743, 0.5108, 0.9642], ["O", 0.6805, 0.8979, 0.8711], ["Y", 0.2264, 0.4963, 0.7145], ["O", 0.4798, 0.4766, 0.6217], ["O", 0.3713, 0.8867, 0.8634], ["O", 0.5029, 0.0505, 0.7257], ["O", 0.8458, 0.1733, 0.62], ["O", 0.9949, 0.2734, 0.663], ["O", 0.2673, 0.7229, 0.9141], ["O", 0.4993, 0.9913, 0.6257], ["O", 0.6523, 0.3124, 0.7468], ["O", 0.9523, 0.5125, 0.7966], ["O", 0.8081, 0.6924, 0.625], ["Si", 0.9868, 0.7919, 0.8488], ["O", 0.7491, 0.1993, 0.8065], ["Si", 0.3347, 0.5031, 0.9525], ["O", 0.3589, 0.6335, 0.6271], ["O", 0.8834, 0.8626, 0.8488], ["Si", 0.7156, 0.777, 0.8592], ["Si", 0.4347, 0.5555, 0.646], ["O", 0.6529, 0.0242, 0.9159], ["Si", 0.5988, 0.6995, 0.7423], ["O", 0.1307, 0.3339, 0.8493], ["Si", 0.4906, 0.0175, 0.6603], ["Si", 0.0043, 0.4355, 0.6591], ["Si", 0.009, 0.1476, 0.7361], ["Si", 0.173, 0.0029, 0.9522], ["O", 0.9814, 0.8443, 0.7034], ["O", 0.6171, 0.4056, 0.8851], ["O", 0.6803, 0.8512, 0.6199], ["Si", 0.4919, 0.4265, 0.6966], ["O", 0.0874, 0.4562, 0.8932], ["O", 0.3364, 0.646, 0.9664], ["O", 0.8887, 0.3607, 0.8522], ["O", 0.1263, 0.0496, 0.6657], ["O", 0.0117, 0.486, 0.6253], ["O", 0.0163, 0.0016, 0.7517], ["Si", 0.7621, 0.5634, 0.8883], ["Si", 0.688, 0.3498, 0.6601], ["O", 0.6148, 0.3089, 0.8359], ["O", 0.6221, 0.4429, 0.6756], ["Si", 0.0811, 0.661, 0.8063], ["O", 0.0285, 0.0025, 0.9649], ["O", 0.9546, 0.0752, 0.7042], ["Si", 0.6699, 0.0112, 0.9505], ["O", 0.1633, 0.292, 0.7323], ["O", 0.6194, 0.6803, 0.8321], ["O", 0.3869, 0.344, 0.8512], ["O", 0.612, 0.1803, 0.6689], ["O", 0.6588, 0.1253, 0.8632], ["Si", 0.7337, 0.0585, 0.8829], ["O", 0.1695, 0.663, 0.8351], ["Si", 0.4913, 0.6501, 0.809], ["O", 0.4922, 0.8974, 0.6818], ["O", 0.1529, 0.3226, 0.6202], ["O", 0.1924, 0.3586, 0.9656], ["Si", 0.9978, 0.196, 0.6334]]}, "structure_after_r2scan": {"lattice_angstrom": [[9.228, 5.328, 0.0], [-9.228, 5.328, 0.0], [0.0, 0.0, 46.577]], "sites_fractional": [["Si", 0.0016, 0.4963, 0.5903], ["Si", 0.1643, 0.8367, 0.59], ["Si", 0.9976, 0.0069, 0.5871], ["Si", 0.166, 0.3314, 0.5853], ["Si", 0.338, 0.6582, 0.5918], ["Si", 0.3315, 0.1635, 0.588], ["Si", 0.4953, 0.4925, 0.5867], ["Si", 0.6679, 0.8347, 0.5858], ["Si", 0.4991, 0.9957, 0.5901], ["Si", 0.6669, 0.3337, 0.5899], ["Si", 0.8272, 0.6679, 0.5895], ["Si", 0.8311, 0.166, 0.5854], ["C", 0.1698, 0.6674, 0.5788], ["C", 0.3335, 0.9974, 0.5755], ["C", 0.1681, 0.1657, 0.5734], ["C", 0.3321, 0.4977, 0.5739], ["C", 0.497, 0.8296, 0.5759], ["C", 0.5, 0.3291, 0.575], ["C", 0.6623, 0.6631, 0.5742], ["C", 0.8317, 0.0003, 0.5725], ["C", 0.6628, 0.1653, 0.5757], ["C", 0.835, 0.502, 0.5771], ["C", 0.9964, 0.8344, 0.5762], ["C", 0.9993, 0.334, 0.5733], ["Si", 0.1679, 0.667, 0.5358], ["Si", 0.3336, 0.9993, 0.5348], ["Si", 0.167, 0.1661, 0.5337], ["Si", 0.3331, 0.5003, 0.5339], ["Si", 0.4983, 0.8321, 0.5349], ["Si", 0.5, 0.3321, 0.5344], ["Si", 0.6659, 0.6657, 0.5341], ["Si", 0.8333, 0.0, 0.5332], ["Si", 0.6652, 0.1662, 0.5347], ["Si", 0.8338, 0.5005, 0.5354], ["Si", 0.9991, 0.8335, 0.5349], ["Si", 0.9998, 0.334, 0.5337], ["C", 0.1667, 0.5, 0.5209], ["C", 0.3333, 0.8333, 0.5209], ["C", 0.1667, 1.0, 0.5209], ["C", 0.3333, 0.3333, 0.5209], ["C", 0.5, 0.6667, 0.5209], ["C", 0.5, 0.1667, 0.5209], ["C", 0.6667, 0.5, 0.5209], ["C", 0.8333, 0.8333, 0.5209], ["C", 0.6667, 1.0, 0.5209], ["C", 0.8333, 0.3333, 0.5209], ["C", 0.0, 0.6667, 0.5209], ["C", 0.0, 0.1667, 0.5209], ["Si", 0.1667, 0.5, 0.4802], ["Si", 0.3333, 0.8333, 0.4802], ["Si", 0.1667, 1.0, 0.4802], ["Si", 0.3333, 0.3333, 0.4802], ["Si", 0.5, 0.6667, 0.4802], ["Si", 0.5, 0.1667, 0.4802], ["Si", 0.6667, 0.5, 0.4802], ["Si", 0.8333, 0.8333, 0.4802], ["Si", 0.6667, 1.0, 0.4802], ["Si", 0.8333, 0.3333, 0.4802], ["Si", 0.0, 0.6667, 0.4802], ["Si", 0.0, 0.1667, 0.4802], ["C", 0.1667, 0.6667, 0.4667], ["C", 0.3333, 0.0, 0.4667], ["C", 0.1667, 0.1667, 0.4667], ["C", 0.3333, 0.5, 0.4667], ["C", 0.5, 0.8333, 0.4667], ["C", 0.5, 0.3333, 0.4667], ["C", 0.6667, 0.6667, 0.4667], ["C", 0.8333, 0.0, 0.4667], ["C", 0.6667, 0.1667, 0.4667], ["C", 0.8333, 0.5, 0.4667], ["C", 0.0, 0.8333, 0.4667], ["C", 0.0, 0.3333, 0.4667], ["Si", 0.1667, 0.6667, 0.4262], ["Si", 0.3333, 0.0, 0.4262], ["Si", 0.1667, 0.1667, 0.4262], ["Si", 0.3333, 0.5, 0.4262], ["Si", 0.5, 0.8333, 0.4262], ["Si", 0.5, 0.3333, 0.4262], ["Si", 0.6667, 0.6667, 0.4262], ["Si", 0.8333, 0.0, 0.4262], ["Si", 0.6667, 0.1667, 0.4262], ["Si", 0.8333, 0.5, 0.4262], ["Si", 0.0, 0.8333, 0.4262], ["Si", 0.0, 0.3333, 0.4262], ["C", 1.0, 0.5, 0.4128], ["C", 0.1667, 0.8333, 0.4128], ["C", 0.0, 0.0, 0.4128], ["C", 0.1667, 0.3333, 0.4128], ["C", 0.3333, 0.6667, 0.4128], ["C", 0.3333, 0.1667, 0.4128], ["C", 0.5, 0.5, 0.4128], ["C", 0.6667, 0.8333, 0.4128], ["C", 0.5, 1.0, 0.4128], ["C", 0.6667, 0.3333, 0.4128], ["C", 0.8333, 0.6667, 0.4128], ["C", 0.8333, 0.1667, 0.4128], ["Si", 1.0, 0.5, 0.3721], ["Si", 0.1667, 0.8333, 0.3721], ["Si", 0.0, 0.0, 0.3721], ["Si", 0.1667, 0.3333, 0.3721], ["Si", 0.3333, 0.6667, 0.3721], ["Si", 0.3333, 0.1667, 0.3721], ["Si", 0.5, 0.5, 0.3721], ["Si", 0.6667, 0.8333, 0.3721], ["Si", 0.5, 1.0, 0.3721], ["Si", 0.6667, 0.3333, 0.3721], ["Si", 0.8333, 0.6667, 0.3721], ["Si", 0.8333, 0.1667, 0.3721], ["C", 0.1667, 0.6667, 0.3586], ["C", 0.3333, 0.0, 0.3586], ["C", 0.1667, 0.1667, 0.3586], ["C", 0.3333, 0.5, 0.3586], ["C", 0.5, 0.8333, 0.3586], ["C", 0.5, 0.3333, 0.3586], ["C", 0.6667, 0.6667, 0.3586], ["C", 0.8333, 0.0, 0.3586], ["C", 0.6667, 0.1667, 0.3586], ["C", 0.8333, 0.5, 0.3586], ["C", 0.0, 0.8333, 0.3586], ["C", 0.0, 0.3333, 0.3586], ["H", 0.1667, 0.6667, 0.3356], ["H", 0.3333, 0.0, 0.3356], ["H", 0.1667, 0.1667, 0.3356], ["H", 0.3333, 0.5, 0.3356], ["H", 0.5, 0.8333, 0.3356], ["H", 0.5, 0.3333, 0.3356], ["H", 0.6667, 0.6667, 0.3356], ["H", 0.8333, 0.0, 0.3356], ["H", 0.6667, 0.1667, 0.3356], ["H", 0.8333, 0.5, 0.3356], ["H", 0.0, 0.8333, 0.3356], ["H", 0.0, 0.3333, 0.3356], ["Si", 0.9979, 0.5011, 0.9998], ["Si", 0.1683, 0.8347, 0.0007], ["Si", 0.0038, 0.0004, 0.9999], ["Si", 0.1694, 0.335, 0.0009], ["Si", 0.3344, 0.664, 0.0008], ["Si", 0.3329, 0.1663, 0.0005], ["Si", 0.4987, 0.5, 0.0004], ["Si", 0.6675, 0.836, 0.9991], ["Si", 0.5006, 0.9996, 0.9994], ["Si", 0.6701, 0.3374, 0.9999], ["Si", 0.8349, 0.6668, 0.001], ["Si", 0.8325, 0.1656, 0.9992], ["C", 0.1674, 0.6667, 0.0126], ["C", 0.3364, 0.0007, 0.0136], ["C", 0.1672, 0.1677, 0.014], ["C", 0.3342, 0.4999, 0.0154], ["C", 0.5004, 0.8338, 0.0131], ["C", 0.501, 0.3336, 0.0126], ["C", 0.6671, 0.6688, 0.0123], ["C", 0.836, 0.0007, 0.0126], ["C", 0.6667, 0.1675, 0.0127], ["C", 0.834, 0.5008, 0.015], ["C", 0.0008, 0.8335, 0.0139], ["C", 0.9992, 0.3332, 0.012], ["Si", 0.1665, 0.6665, 0.0538], ["Si", 0.3345, 0.0001, 0.0541], ["Si", 0.1666, 0.1669, 0.0542], ["Si", 0.3335, 0.4998, 0.0548], ["Si", 0.5, 0.8334, 0.0539], ["Si", 0.5, 0.3332, 0.0538], ["Si", 0.6665, 0.6673, 0.0537], ["Si", 0.8341, 0.0, 0.0536], ["Si", 0.6664, 0.1668, 0.0537], ["Si", 0.8335, 0.5, 0.0546], ["Si", 1.0, 0.8332, 0.0542], ["Si", 0.9993, 0.3329, 0.0536], ["C", 0.1667, 0.5, 0.0675], ["C", 0.3333, 0.8333, 0.0675], ["C", 0.1667, 1.0, 0.0675], ["C", 0.3333, 0.3333, 0.0675], ["C", 0.5, 0.6667, 0.0675], ["C", 0.5, 0.1667, 0.0675], ["C", 0.6667, 0.5, 0.0675], ["C", 0.8333, 0.8333, 0.0675], ["C", 0.6667, 1.0, 0.0675], ["C", 0.8333, 0.3333, 0.0675], ["C", 0.0, 0.6667, 0.0675], ["C", 0.0, 0.1667, 0.0675], ["Si", 0.1667, 0.5, 0.1081], ["Si", 0.3333, 0.8333, 0.1081], ["Si", 0.1667, 1.0, 0.1081], ["Si", 0.3333, 0.3333, 0.1081], ["Si", 0.5, 0.6667, 0.1081], ["Si", 0.5, 0.1667, 0.1081], ["Si", 0.6667, 0.5, 0.1081], ["Si", 0.8333, 0.8333, 0.1081], ["Si", 0.6667, 1.0, 0.1081], ["Si", 0.8333, 0.3333, 0.1081], ["Si", 0.0, 0.6667, 0.1081], ["Si", 0.0, 0.1667, 0.1081], ["C", 0.1667, 0.6667, 0.1217], ["C", 0.3333, 0.0, 0.1217], ["C", 0.1667, 0.1667, 0.1217], ["C", 0.3333, 0.5, 0.1217], ["C", 0.5, 0.8333, 0.1217], ["C", 0.5, 0.3333, 0.1217], ["C", 0.6667, 0.6667, 0.1217], ["C", 0.8333, 0.0, 0.1217], ["C", 0.6667, 0.1667, 0.1217], ["C", 0.8333, 0.5, 0.1217], ["C", 0.0, 0.8333, 0.1217], ["C", 0.0, 0.3333, 0.1217], ["Si", 0.1667, 0.6667, 0.1622], ["Si", 0.3333, 0.0, 0.1622], ["Si", 0.1667, 0.1667, 0.1622], ["Si", 0.3333, 0.5, 0.1622], ["Si", 0.5, 0.8333, 0.1622], ["Si", 0.5, 0.3333, 0.1622], ["Si", 0.6667, 0.6667, 0.1622], ["Si", 0.8333, 0.0, 0.1622], ["Si", 0.6667, 0.1667, 0.1622], ["Si", 0.8333, 0.5, 0.1622], ["Si", 0.0, 0.8333, 0.1622], ["Si", 0.0, 0.3333, 0.1622], ["C", 1.0, 0.5, 0.1756], ["C", 0.1667, 0.8333, 0.1756], ["C", 0.0, 0.0, 0.1756], ["C", 0.1667, 0.3333, 0.1756], ["C", 0.3333, 0.6667, 0.1756], ["C", 0.3333, 0.1667, 0.1756], ["C", 0.5, 0.5, 0.1756], ["C", 0.6667, 0.8333, 0.1756], ["C", 0.5, 1.0, 0.1756], ["C", 0.6667, 0.3333, 0.1756], ["C", 0.8333, 0.6667, 0.1756], ["C", 0.8333, 0.1667, 0.1756], ["Si", 1.0, 0.5, 0.2162], ["Si", 0.1667, 0.8333, 0.2162], ["Si", 0.0, 0.0, 0.2162], ["Si", 0.1667, 0.3333, 0.2162], ["Si", 0.3333, 0.6667, 0.2162], ["Si", 0.3333, 0.1667, 0.2162], ["Si", 0.5, 0.5, 0.2162], ["Si", 0.6667, 0.8333, 0.2162], ["Si", 0.5, 1.0, 0.2162], ["Si", 0.6667, 0.3333, 0.2162], ["Si", 0.8333, 0.6667, 0.2162], ["Si", 0.8333, 0.1667, 0.2162], ["C", 0.1667, 0.6667, 0.2298], ["C", 0.3333, 0.0, 0.2298], ["C", 0.1667, 0.1667, 0.2298], ["C", 0.3333, 0.5, 0.2298], ["C", 0.5, 0.8333, 0.2298], ["C", 0.5, 0.3333, 0.2298], ["C", 0.6667, 0.6667, 0.2298], ["C", 0.8333, 0.0, 0.2298], ["C", 0.6667, 0.1667, 0.2298], ["C", 0.8333, 0.5, 0.2298], ["C", 0.0, 0.8333, 0.2298], ["C", 0.0, 0.3333, 0.2298], ["H", 0.1667, 0.6667, 0.2527], ["H", 0.3333, 0.0, 0.2527], ["H", 0.1667, 0.1667, 0.2527], ["H", 0.3333, 0.5, 0.2527], ["H", 0.5, 0.8333, 0.2527], ["H", 0.5, 0.3333, 0.2527], ["H", 0.6667, 0.6667, 0.2527], ["H", 0.8333, 0.0, 0.2527], ["H", 0.6667, 0.1667, 0.2527], ["H", 0.8333, 0.5, 0.2527], ["H", 0.0, 0.8333, 0.2527], ["H", 0.0, 0.3333, 0.2527], ["Si", 0.5158, 0.2676, 0.8601], ["Si", 0.1483, 0.6831, 0.7473], ["O", 0.6675, 0.8604, 0.9638], ["Si", 0.2336, 0.0107, 0.6446], ["O", 0.3407, 0.9961, 0.6665], ["O", 0.3308, 0.4972, 0.919], ["O", 0.2936, 0.7555, 0.7257], ["O", 0.4132, 0.0986, 0.8728], ["O", 0.1444, 0.5379, 0.6764], ["O", 0.5475, 0.6433, 0.7747], ["O", 0.8938, 0.1567, 0.7501], ["O", 0.3544, 0.1036, 0.7566], ["O", 0.0292, 0.7502, 0.8158], ["O", 0.3202, 0.1492, 0.6232], ["O", 0.3608, 0.4613, 0.8124], ["O", 0.5848, 0.6641, 0.6603], ["Si", 0.3174, 0.9613, 0.8506], ["O", 0.843, 0.872, 0.6646], ["O", 0.3691, 0.436, 0.6747], ["O", 0.4455, 0.7347, 0.8183], ["Si", 0.9839, 0.9535, 0.6838], ["O", 0.9054, 0.6038, 0.8652], ["O", 0.1518, 0.8741, 0.864], ["Y", 0.3458, 0.9113, 0.9121], ["Si", 0.8348, 0.509, 0.952], ["O", 0.9079, 0.1352, 0.8843], ["O", 0.3356, 0.9902, 0.8181], ["O", 0.8375, 0.5263, 0.9183], ["O", 0.2029, 0.173, 0.8095], ["O", 0.3438, 0.5986, 0.8687], ["Si", 0.4885, 0.1762, 0.7353], ["O", 0.7745, 0.7398, 0.7407], ["Si", 0.3362, 0.7029, 0.8446], ["O", 0.9952, 0.045, 0.6216], ["O", 0.5179, 0.5346, 0.7208], ["Si", 0.7322, 0.761, 0.6424], ["O", 0.6983, 0.6351, 0.8852], ["O", 0.0682, 0.5155, 0.7388], ["O", 0.1585, 0.8642, 0.6247], ["O", 0.4342, 0.2539, 0.7101], ["O", 0.2048, 0.7138, 0.7805], ["Si", 0.4646, 0.8737, 0.716], ["O", 0.8547, 0.4182, 0.6698], ["O", 0.8355, 0.6503, 0.9661], ["O", 0.8083, 0.1443, 0.9638], ["O", 0.3136, 0.1447, 0.9658], ["Y", 0.8318, 0.3039, 0.7666], ["O", 0.5176, 0.996, 0.9628], ["Si", 0.949, 0.8247, 0.7365], ["O", 0.5517, 0.7939, 0.7291], ["Y", 0.196, 0.0022, 0.7863], ["O", 0.6921, 0.3627, 0.9649], ["O", 0.478, 0.4979, 0.9655], ["O", 0.6691, 0.3398, 0.6247], ["O", 0.1752, 0.8577, 0.9658], ["Si", 0.7367, 0.2134, 0.8349], ["O", 0.2006, 0.9899, 0.9191], ["O", 0.0428, 0.7573, 0.7503], ["Si", 0.2726, 0.3081, 0.8302], ["Si", 0.0095, 0.2941, 0.868], ["Si", 0.2456, 0.5523, 0.8979], ["O", 0.976, 0.5039, 0.9648], ["O", 0.6832, 0.8615, 0.8731], ["Y", 0.2213, 0.4793, 0.7128], ["O", 0.4773, 0.4695, 0.6213], ["O", 0.3775, 0.8535, 0.8623], ["O", 0.5055, 0.0341, 0.7248], ["O", 0.8466, 0.171, 0.6201], ["O", 0.9961, 0.2701, 0.6633], ["O", 0.2447, 0.69, 0.9114], ["O", 0.5001, 0.9839, 0.6253], ["O", 0.6456, 0.2945, 0.7461], ["O", 0.9487, 0.4867, 0.7955], ["O", 0.8042, 0.6795, 0.6245], ["Si", 0.995, 0.7627, 0.8497], ["O", 0.7498, 0.1665, 0.8037], ["Si", 0.3344, 0.4974, 0.9529], ["O", 0.3591, 0.6282, 0.6269], ["O", 0.8921, 0.8337, 0.8507], ["Si", 0.721, 0.7463, 0.8591], ["Si", 0.4322, 0.5473, 0.6457], ["O", 0.6544, 0.0055, 0.9153], ["Si", 0.6012, 0.681, 0.7415], ["O", 0.1417, 0.3004, 0.8499], ["Si", 0.4945, 0.0074, 0.66], ["Si", 0.0052, 0.4325, 0.6585], ["Si", 0.0116, 0.132, 0.7352], ["Si", 0.1719, 0.0009, 0.9518], ["O", 0.991, 0.8319, 0.7031], ["O", 0.631, 0.3674, 0.8847], ["O", 0.6843, 0.8453, 0.6203], ["Si", 0.4892, 0.4098, 0.6958], ["O", 0.0835, 0.4185, 0.8925], ["O", 0.3372, 0.6427, 0.9661], ["O", 0.8968, 0.3212, 0.8495], ["O", 0.1294, 0.0391, 0.6653], ["O", 0.0112, 0.482, 0.6249], ["O", 0.0195, 0.9878, 0.7511], ["Si", 0.7679, 0.5306, 0.8877], ["Si", 0.6884, 0.3388, 0.6594], ["O", 0.6226, 0.2752, 0.8348], ["O", 0.6184, 0.4284, 0.6744], ["Si", 0.0809, 0.6316, 0.8057], ["O", 0.0277, 0.9993, 0.9648], ["O", 0.9564, 0.0588, 0.7035], ["Si", 0.6687, 0.0027, 0.9501], ["O", 0.1645, 0.2779, 0.731], ["O", 0.6316, 0.6602, 0.8306], ["O", 0.4009, 0.316, 0.8513], ["O", 0.6182, 0.1699, 0.6684], ["O", 0.6644, 0.0863, 0.8603], ["Si", 0.7346, 0.0254, 0.8827], ["O", 0.1708, 0.6284, 0.8337], ["Si", 0.4982, 0.6215, 0.8083], ["O", 0.4941, 0.8842, 0.681], ["O", 0.1523, 0.3196, 0.6203], ["O", 0.1909, 0.3551, 0.966], ["Si", 0.9978, 0.1927, 0.6336]]}, "definitions": "The barrier for holes is the channel's valence edge less the insulator's, and that for electrons is the insulator's conduction edge less the channel's. By our own rule, the glass's valence edge passes over one filled level for every 20 anions, which in oxides usually puts it 0.2 to 0.7 eV under the highest, and with nitrogen can put it further. Its conduction edge passes over up to as many empty levels that are spread over fewer than ten atoms.", "run_times": ["r²SCAN and HSE06 on the channel's crystal (8 atoms): 8 s on 16 vCPUs (Intel Xeon).", "melt, quench and vibrations of the glass with PET-MAD, 6 runs (115 atoms): 2,351 to 2,452 s each on 4 vCPUs (AMD EPYC).", "r²SCAN relaxation of the glass in the DFT code, 6 runs (115 atoms): 103 to 440 s each on 16 vCPUs (AMD EPYC).", "levels of the glass in the DFT code, once with HSE06 and twice with dielectric-dependent PBE0, 6 runs (115 atoms): 226 to 365 s each on 16 vCPUs (AMD EPYC).", "melt and quench of the insulator on the channel with PET-MAD, 10 runs (286 atoms): 726 to 3,423 s each on 16 vCPUs (AMD EPYC, Intel Xeon).", "r²SCAN relaxation of the stack in the DFT code, 10 runs (382 atoms): 170 to 627 s each on 16 vCPUs (AMD EPYC, Intel Xeon)."]}